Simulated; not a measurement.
{"film": "amorphous Si₂N₂O", "guest": "Bi", "method": "Plane-wave PAW DFT in our DFT code, at Γ, in fixed periodic cells with one added atom of the guest. Many starts were proposed by a learned potential, and r²SCAN found every structure here, with a cutoff of 330 eV, coarse grids and a held total spin. Energies are single points at those structures, with a free spin and the program's search for lower electronic states, in r²SCAN, r²SCAN+rVV10 and PBEsol at 570 eV, and in HSE06 and DD-PBE0 at 510 eV. (The cutoffs are smooth, and the program's warnings quote their upper ends, 10% higher.) Another method may prefer another site, spin or path than r²SCAN's. DD-PBE0 is PBE0 with 1/ε∞ of exact exchange, here 0.3. A full shell with a wide gap was tested for a magnetic state only in r²SCAN. There is no spin–orbit coupling, and no thermal or zero-point term. A cell's highest filled and lowest empty Kohn–Sham levels are given where they lie at the guest, shifted for its images, which can put them outside the gap.", "cells": "The film is modelled by 6 periodic cells, with no surface, which were chosen from 32 for a low energy, a wide gap and few dangling bonds. First the learned potential PET-MAD-S 1.6 quenched 1 from the melt at a median rate of about 60 K/ps, with springs to keep hot anions from pairing; learned NEP potentials quenched 5 from the melt at a median rate of about 4 K/ps and a chosen density, with springs against gas molecules, and the learned PET-MAD-S 1.6 annealed those. r²SCAN, in an earlier build of our DFT code, then aged each by keeping whichever of over 100 local disturbances lowered it, and r²SCAN+rVV10 relaxed it to zero stress. This record uses 3 of them.", "check_against_measurements": "We found no measured energy of solution or charge level to check these against. Ten ions' bonds in silica, two silicate glasses and As₂Se₃ were a mean of 3.7% from those in X-ray absorption, and mostly too long, which missed our mark of 3%. The measured ions have compensating charges nearby, which these lack, and six are in a glass of another composition.", "known_errors": "Cells scatter by a median 0.14 eV, and in 10 trials another seed's first search moved the stablest energy by a mean of 0.15 eV (each about 6% of a typical one), and at worst by 0.65 eV. In cells four times as large, 9 energies at charge +1 moved by a mean of 0.02 eV (about 1%), 16 at +2 by 0.10 eV (2%), and 10 at higher charges by 0.25 eV (5%), and at worst by 0.53 eV. About a tenth of charged sites have a potential that is centred away from the guest, and can be further off. VASP's r²SCAN, at the same structures, differed from 21 energies of solution by a mean of 0.04 eV (1.5%). A search twice as hard found a site over 0.1 eV lower for 16 of 81 charges, and ended that much higher for 3. Real films have rarer and deeper sites, and other defects, than a few small cells do, and their density may differ.", "film_alone": {"atoms_in_a_cell": {"N": 44, "O": 22, "Si": 44}, "density_g_per_cm3": 2.84, "r²SCAN_permittivity_at_Γ_as_a_median_of_three_cells": {"static": 6.3, "optical": 3.3}, "gap_at_Γ_eV": {"r²SCAN": 3.74, "r²SCAN+rVV10": 3.68, "PBEsol": 3.19, "HSE06": 4.68, "DD-PBE0": 5.89}, "flaws_summed_over_these_cells": {"O with 3 bonds": 1, "Si with 5 bonds": 1, "N with 4 bonds": 1, "N with 2 bonds": 1}}, "definitions": "An energy of solution is that of moving one atom from its own crystal (rhombohedral Bi, relaxed in each semilocal method on a dense mesh), or from the vacuum, to the lowest site found in a cell. Any electrons go to or from the middle of that method's gap. A real contact sets another Fermi level, and each eV higher adds the charge × 1 eV, so a negative energy needn't mean that the metal dissolves. A charge is the whole cell's, and needn't be the guest's oxidation state. Its images are corrected by Kumagai and Oba's scheme. Charges from −1 to +3 were tried. A learned potential relaxed over 100 starts in a cell, in its voids and its bonds, and at each charge r²SCAN relaxed the lowest few and some others. In cell 1 r²SCAN also started from low sites found there for Tl. In cell 3 r²SCAN also started from low sites found there for Ga. The guest replaces no atom, so a slow reaction with the film could end lower. A charge has values only if r²SCAN leaves no loose electron, hole or spin in the film in at least half of the cells, though the film's own bonds may take up or give a pair of electrons. A level under 0 or over the gap lies in a band. Two of the film's atoms count as bonded up to 0.33 Å over their covalent radii's sum, unless both are Si, Ge, B or P and they share two or more N, O or C neighbours. A bond is listed as broken or made only if their distance also changes by over 0.5 Å, and a metal's contacts with metals, Si or Ge aren't listed.", "stablest_charge_at_mid-gap": {"r²SCAN": "0", "r²SCAN+rVV10": "0", "PBEsol": "+1", "HSE06": "+1", "DD-PBE0": "+1"}, "its_mean_energy_of_solution_eV": {"from_its_crystal": {"r²SCAN": 2.64, "r²SCAN+rVV10": 2.36, "PBEsol": 2.39}, "from_the_free_atom": {"r²SCAN": 0.36, "r²SCAN+rVV10": -0.19, "PBEsol": -0.51, "HSE06": 0.45, "DD-PBE0": 0.44}}, "references'_moments_μB": {"the_free_atom": 3.0}, "mean_charge_levels_over_the_valence_edge_eV": {"r²SCAN": {"+3/+2": 0.11, "+2/+1": 0.41, "+1/0": 1.8, "0/−1": 2.31}, "r²SCAN+rVV10": {"+3/+2": 0.11, "+2/+1": 0.44, "+1/0": 1.79, "0/−1": 2.28}, "PBEsol": {"+3/+2": 0.11, "+2/+1": 0.23, "+1/0": 1.87, "0/−1": 2.08}, "HSE06": {"+3/+2": 0.74, "+2/+1": 1.03, "+1/0": 2.5, "0/−1": 3.01}, "DD-PBE0": {"+3/+2": 1.35, "+2/+1": 1.67, "+1/0": 3.11, "0/−1": 3.68}}, "methods_agree_on": {"the_stablest_charge": false, "the_sign_from_its_crystal": true, "the_sign_from_the_free_atom": false}, "by_charge": {"−1": {"mean_from_its_crystal_eV": {"r²SCAN": 3.08, "r²SCAN+rVV10": 2.8, "PBEsol": 3.15}, "mean_from_the_free_atom_eV": {"r²SCAN": 0.8, "r²SCAN+rVV10": 0.25, "PBEsol": 0.25, "HSE06": 1.28, "DD-PBE0": 1.34}, "r²SCAN_lowest_sites": {"cell 1": {"charge_correction_in_that_eV": 0.27, "film's_bonds_changed": "none", "neighbours_Å": "Si 2.63", "guest's_Bader_charge_e": 0.12, "cell's_moment_μB": 2.0, "guest's_Hirshfeld_moment_μB": 1.37, "highest_filled_level": {"over_the_film's_valence_edge_eV": 2.61, "share_on_the_guest": 0.63}, "lowest_empty_level": {"over_the_film's_valence_edge_eV": 4.21, "share_on_the_guest": 0.51}, "atoms_within_3.6_Å_of_the_guest_xyz": "Si -0.89 2.08 1.33; O -1.39 -2.32 1.19; O -2.12 2.07 0.09; O 0.14 -1.95 -2.39; Si 2.87 1.45 0.10; O 2.79 0.67 1.51; N 1.79 2.67 -0.49; O -0.49 2.58 -1.92; O 0.36 2.09 2.51; N 3.23 0.35 -1.20; Si 0.26 3.40 -0.70"}, "cell 2": {"from_its_crystal_eV": 2.85, "charge_correction_in_that_eV": 0.16, "film's_bonds_changed": {"broken": {"Si–N": 2, "Si–O": 2}, "made": {"Si–N": 1, "Si–O": 1}}, "neighbours_Å": "O 2.39, Si 2.56, N 2.68", "guest's_Bader_charge_e": 0.19, "cell's_moment_μB": 0, "highest_filled_level": {"over_the_film's_valence_edge_eV": 2.64, "share_on_the_guest": 0.58}}, "cell 3": {"from_its_crystal_eV": 2.74, "charge_correction_in_that_eV": 0.23, "film's_bonds_changed": {"broken": {"Si–N": 1}}, "neighbours_Å": "N 2.50, O 2.72, Si 2.80, Si 2.84", "guest's_Bader_charge_e": 0.24, "cell's_moment_μB": 0, "highest_filled_level": {"over_the_film's_valence_edge_eV": 1.29, "share_on_the_guest": 0.45}, "lowest_empty_level": {"over_the_film's_valence_edge_eV": 3.16, "share_on_the_guest": 0.42}}}}, "0": {"mean_from_its_crystal_eV": {"r²SCAN": 2.64, "r²SCAN+rVV10": 2.36, "PBEsol": 2.66}, "mean_from_the_free_atom_eV": {"r²SCAN": 0.36, "r²SCAN+rVV10": -0.19, "PBEsol": -0.24, "HSE06": 0.61, "DD-PBE0": 0.6}, "r²SCAN_lowest_sites": {"cell 1": {"film's_bonds_changed": "none", "neighbours_Å": "O 2.25, Si 2.59", "guest's_Bader_charge_e": 0.66, "cell's_moment_μB": 1.0, "guest's_Hirshfeld_moment_μB": 0.7, "highest_filled_level": {"over_the_film's_valence_edge_eV": 1.76, "share_on_the_guest": 0.6}, "lowest_empty_level": {"over_the_film's_valence_edge_eV": 3.19, "share_on_the_guest": 0.51}, "atoms_within_3.6_Å_of_the_guest_xyz": "O -1.58 1.59 0.22; Si -0.37 1.98 1.62; O -0.06 2.40 -1.72; O -0.97 -2.48 1.36; O 0.54 -2.12 -2.13; N -3.22 -0.40 0.29; Si 0.68 3.23 -0.51; N 2.21 2.51 -0.26; Si -3.17 1.29 0.25; O 0.85 1.99 2.75; O -1.62 1.61 2.66; N -2.21 -2.52 -1.15; O 3.09 0.47 1.67; Si 3.30 1.29 0.31"}, "cell 2": {"from_its_crystal_eV": 2.1, "film's_bonds_changed": {"broken": {"Si–N": 1, "Si–O": 1}, "made": {"Si–Si": 1}}, "neighbours_Å": "O 2.13, N 2.19, O 2.47", "cell's_moment_μB": 1.0, "guest's_Hirshfeld_moment_μB": 0.68, "highest_filled_level": {"over_the_film's_valence_edge_eV": 1.95, "share_on_the_guest": 0.59}, "lowest_empty_level": {"over_the_film's_valence_edge_eV": 3.47, "share_on_the_guest": 0.56}, "atoms_within_3.6_Å_of_the_guest_xyz": "O 0.19 -0.93 1.91; N 2.08 -0.51 -0.45; O 0.66 0.46 -2.33; N -2.69 0.66 -1.07; Si 2.57 0.28 -1.88; N -1.05 3.09 -0.22; N -2.66 -0.78 1.76; Si -0.25 -2.38 2.36; O 0.74 -2.25 -2.41; Si 3.17 -1.09 0.71; Si -3.41 -0.26 0.27; Si 0.79 -0.84 -3.28; Si -2.54 2.32 -0.70; O 2.91 -0.27 2.08"}, "cell 3": {"from_its_crystal_eV": 2.73, "film's_bonds_changed": {"broken": {"Si–N": 2}, "made": {"Si–N": 1}}, "neighbours_Å": "N 2.17, Si 2.62", "guest's_Bader_charge_e": 0.59, "cell's_moment_μB": 1.0, "guest's_Hirshfeld_moment_μB": 0.69, "highest_filled_level": {"over_the_film's_valence_edge_eV": 0.52, "share_on_the_guest": 0.57}, "lowest_empty_level": {"over_the_film's_valence_edge_eV": 1.98, "share_on_the_guest": 0.58}}}}, "+1": {"mean_from_its_crystal_eV": {"r²SCAN": 2.71, "r²SCAN+rVV10": 2.41, "PBEsol": 2.39}, "mean_from_the_free_atom_eV": {"r²SCAN": 0.43, "r²SCAN+rVV10": -0.14, "PBEsol": -0.51, "HSE06": 0.45, "DD-PBE0": 0.44}, "r²SCAN_lowest_sites": {"cell 1": {"charge_correction_in_that_eV": 0.27, "film's_bonds_changed": {"broken": {"Si–O": 1}}, "neighbours_Å": "O 2.06, O 2.38, Si 2.67, N 2.71", "guest's_Bader_charge_e": 1.38, "cell's_moment_μB": 0, "highest_filled_level": {"over_the_film's_valence_edge_eV": 0.1, "share_on_the_guest": 0.24}, "lowest_empty_level": {"over_the_film's_valence_edge_eV": 2.92, "share_on_the_guest": 0.51}, "atoms_within_3.6_Å_of_the_guest_xyz": "O 1.18 0.69 1.54; O 0.62 2.07 -1.01; Si -2.32 1.02 0.83; N -2.46 -0.70 0.91; N -2.08 -0.59 -1.86; O 1.27 -2.41 -1.45; Si 0.60 1.86 2.48; N -1.45 -2.78 -0.52; Si -2.72 -1.56 -0.62; Si 1.46 2.96 0.15; O -0.17 -2.69 1.96; Si -2.56 1.01 -2.12; N -3.04 1.63 -0.65; O -0.80 1.36 3.14; Si -0.19 -3.03 -1.84; Si -0.36 2.91 -2.08"}, "cell 2": {"from_its_crystal_eV": 1.7, "charge_correction_in_that_eV": 0.26, "film's_bonds_changed": {"broken": {"Si–N": 1, "Si–O": 2}, "made": {"Si–Si": 1}}, "neighbours_Å": "O 2.09, N 2.14, O 2.19", "cell's_moment_μB": 0, "lowest_empty_level": {"over_the_film's_valence_edge_eV": 2.8, "share_on_the_guest": 0.48}, "atoms_within_3.6_Å_of_the_guest_xyz": "O -0.24 -1.52 1.41; N 1.85 -0.94 -0.51; O -0.22 -0.22 -2.17; N -1.38 2.60 -0.25; O 1.85 2.36 0.76; N -2.95 0.16 -1.07; Si 2.54 -0.25 -1.89; N 2.26 1.53 -1.77; O 2.51 -0.78 2.03; Si 2.88 -1.60 0.68; Si 0.36 -1.32 -3.18; N 0.01 2.48 2.44; Si -2.88 1.84 -0.73"}, "cell 3": {"from_its_crystal_eV": 3.21, "charge_correction_in_that_eV": 0.27, "film's_bonds_changed": {"broken": {"Si–N": 3, "Si–O": 1}, "made": {"Si–N": 2, "Si–O": 1, "Si–Si": 1}}, "neighbours_Å": "N 2.21, N 2.21, N 2.35, N 2.68, N 2.68", "cell's_moment_μB": 0, "lowest_empty_level": {"over_the_film's_valence_edge_eV": 2.17, "share_on_the_guest": 0.34}}}}, "+2": {"mean_from_its_crystal_eV": {"r²SCAN": 4.16, "r²SCAN+rVV10": 3.81, "PBEsol": 3.75}, "mean_from_the_free_atom_eV": {"r²SCAN": 1.88, "r²SCAN+rVV10": 1.26, "PBEsol": 0.85, "HSE06": 1.76, "DD-PBE0": 1.71}, "r²SCAN_lowest_sites": {"cell 2": {"from_its_crystal_eV": 3.36, "charge_correction_in_that_eV": 1.01, "film's_bonds_changed": {"broken": {"Si–O": 1}}, "neighbours_Å": "O 2.12, O 2.42, N 2.58", "guest's_Bader_charge_e": 1.4, "cell's_moment_μB": 1.0, "guest's_Hirshfeld_moment_μB": 0.66, "highest_filled_level": {"over_the_film's_valence_edge_eV": 0.16, "share_on_the_guest": 0.57}, "lowest_empty_level": {"over_the_film's_valence_edge_eV": 1.66, "share_on_the_guest": 0.56}, "atoms_within_3.6_Å_of_the_guest_xyz": "O 0.22 -0.43 -2.07; O 0.64 -2.06 1.09; N -1.19 2.28 -0.21; O 2.08 2.08 0.78; N -2.97 -0.06 -1.11; Si 2.35 -2.02 0.97; Si -2.76 1.57 -0.69; N 0.21 2.21 2.46; N 3.07 -1.24 -0.37; N 2.58 1.27 -1.74; Si -0.98 2.91 1.43; N -2.72 -1.49 1.71; Si 0.68 -1.57 -3.10; Si 2.98 -0.46 -1.90; O 2.68 -1.00 2.16"}, "cell 3": {"from_its_crystal_eV": 4.94, "charge_correction_in_that_eV": 0.97, "film's_bonds_changed": {"broken": {"Si–N": 2}, "made": {"Si–N": 2}}, "neighbours_Å": "N 2.20, N 2.42, N 2.43", "guest's_Bader_charge_e": 1.21, "cell's_moment_μB": 1.0, "guest's_Hirshfeld_moment_μB": 0.55, "highest_filled_level": {"over_the_film's_valence_edge_eV": -0.45, "share_on_the_guest": 0.47}, "lowest_empty_level": {"over_the_film's_valence_edge_eV": 0.79, "share_on_the_guest": 0.47}}}}, "+3": {"mean_from_its_crystal_eV": {"r²SCAN": 5.92, "r²SCAN+rVV10": 5.54, "PBEsol": 5.23}, "mean_from_the_free_atom_eV": {"r²SCAN": 3.64, "r²SCAN+rVV10": 3.0, "PBEsol": 2.33, "HSE06": 3.36, "DD-PBE0": 3.31}, "r²SCAN_lowest_sites": {"cell 1": {"charge_correction_in_that_eV": 2.17, "film's_bonds_changed": {"broken": {"Si–N": 1}, "made": {"Si–O": 1}}, "neighbours_Å": "N 2.15, O 2.39, N 2.55, O 2.57, O 2.64", "guest's_Bader_charge_e": 1.87, "cell's_moment_μB": 0, "lowest_empty_level": {"over_the_film's_valence_edge_eV": 0.95, "share_on_the_guest": 0.5}, "atoms_within_3.6_Å_of_the_guest_xyz": "N -0.63 -0.42 -2.01; O 1.86 -0.38 -1.46; N 0.29 2.52 -0.24; O 0.98 -2.37 0.16; O -1.96 -1.75 -0.30; Si 0.83 -0.92 -2.69; N 1.77 1.43 1.93; O -0.33 0.03 3.19; O -0.19 -2.24 2.30; N -2.56 -0.56 1.89; N -1.99 2.33 1.20; Si -1.49 2.93 -0.38; Si 0.98 2.92 1.45; Si -3.29 -0.95 0.32; Si -1.32 -1.27 2.92; N -2.34 2.15 -1.65"}, "cell 2": {"from_its_crystal_eV": 5.2, "charge_correction_in_that_eV": 2.37, "film's_bonds_changed": {"broken": {"Si–O": 1}}, "neighbours_Å": "O 2.05, O 2.45, N 2.54, N 2.55", "guest's_Bader_charge_e": 1.93, "cell's_moment_μB": 0, "lowest_empty_level": {"over_the_film's_valence_edge_eV": 0.26, "share_on_the_guest": 0.55}, "atoms_within_3.6_Å_of_the_guest_xyz": "O 0.66 -0.27 -1.92; O 1.02 -1.86 1.22; N -2.38 0.10 -0.87; N -0.78 2.42 -0.04; Si -2.39 1.81 -0.52; N -2.23 -1.29 1.86; Si -3.23 -0.81 0.49; O 2.40 2.22 0.91; Si 2.74 -1.84 1.12; Si 1.13 -1.43 -2.98; Si -0.57 3.07 1.60"}, "cell 3": {"from_its_crystal_eV": 6.99, "charge_correction_in_that_eV": 2.24, "film's_bonds_changed": {"broken": {"Si–N": 2}, "made": {"Si–N": 2}}, "neighbours_Å": "N 2.19, N 2.37, N 2.44, N 2.60", "guest's_Bader_charge_e": 1.72, "cell's_moment_μB": 0, "lowest_empty_level": {"over_the_film's_valence_edge_eV": -0.31, "share_on_the_guest": 0.47}}}}}, "doubts": ["Some of these results are doubtful; see the notes after them."], "notes_on_the_results": {"doubts": ["At charge −1 in cell 2, the guest binds to or undoes a flaw of the cell's own (O with 3 bonds), which may hold some of the charge, and may be rarer in a real film.", "At charge −1 in cell 2, the film ends 0.49 eV lower in r²SCAN once the guest is taken out again, and that gain isn't counted.", "At charge 0 in cell 2, a site that was lower only by the film's own settling was passed over.", "At charge 0 in cell 3, the guest binds to or undoes a flaw of the cell's own (N with 2 bonds), which may hold some of the charge, and may be rarer in a real film.", "At charge +1 in cell 2, the guest binds to or undoes a flaw of the cell's own (Si with 5 bonds), which may hold some of the charge, and may be rarer in a real film.", "At charge +1 in cell 3, the guest binds to or undoes a flaw of the cell's own (N with 2 bonds), which may hold some of the charge, and may be rarer in a real film.", "At charge +1, the cells' sites rank quite differently in PBEsol than in r²SCAN, so the mean there is probably too high, and its levels unsure.", "At charge +2 in cell 2, the guest binds to or undoes a flaw of the cell's own (Si with 5 bonds), which may hold some of the charge, and may be rarer in a real film.", "At charge +2 in cell 3, the guest binds to or undoes a flaw of the cell's own (N with 2 bonds), which may hold some of the charge, and may be rarer in a real film.", "At charge +2, the cells' sites rank quite differently in PBEsol than in r²SCAN, so the mean there is probably too high, and its levels unsure.", "At charge +3 in cell 2, the guest binds to or undoes a flaw of the cell's own (Si with 5 bonds), which may hold some of the charge, and may be rarer in a real film.", "At charge +3 in cell 3, the guest binds to or undoes a flaw of the cell's own (N with 2 bonds), which may hold some of the charge, and may be rarer in a real film.", "At charge +3, the cells' sites rank quite differently in PBEsol than in r²SCAN, so the mean there is probably too high, and its levels unsure."]}, "run_times": ["the guest's starting places, by geometry alone, 3 runs: 10 to 16 s each on 4 vCPUs (AMD EPYC 9755).", "relaxations with a learned potential, and not DFT, 30 runs (111 atoms): 3 to 23 s each on one shared H100.", "relaxations at each charge, in r²SCAN at the searches' cutoff, in our DFT code, 3 runs (111 atoms): 164 to 182 s each on one H100.", "relaxations at each charge, in r²SCAN at the searches' cutoff, in our DFT code, 11 runs (111 atoms): 40 to 496 s each on 4 vCPUs (AMD EPYC 9755).", "single points in r²SCAN, then r²SCAN+rVV10, then PBEsol, with the search for lower states, in our DFT code, 18 runs (110 to 111 atoms): 54 to 354 s each on 8 vCPUs (AMD EPYC, AMD EPYC 9755).", "single points in HSE06, then DD-PBE0, with the search for lower states, in our DFT code, 3 runs (110 atoms): 12 to 15 s each on one H200.", "relaxations of the film with the guest taken out, in r²SCAN at the searches' cutoff, in our DFT code, 5 runs (110 atoms): 102 to 412 s each on 4 vCPUs (AMD EPYC 9755).", "single points in r²SCAN, with the search for lower states, in our DFT code, 4 runs (110 atoms): 46 to 209 s each on 8 vCPUs (AMD EPYC 9755).", "single points in HSE06, then DD-PBE0, with the search for lower states, in our DFT code, 15 runs (111 atoms): 14 to 34 s each on one H100.", "the free atom in r²SCAN, in our DFT code (1 atoms): 50 s on 8 vCPUs (AMD EPYC).", "the free atom in r²SCAN+rVV10, in our DFT code (1 atoms): 84 s on 8 vCPUs (AMD EPYC).", "the free atom in PBEsol, in our DFT code (1 atoms): 26 s on 8 vCPUs (AMD EPYC).", "the free atom in HSE06, in our DFT code (1 atoms): 40 s on 8 vCPUs (AMD EPYC).", "the free atom in DD-PBE0, in our DFT code (1 atoms): 35 s on 8 vCPUs (AMD EPYC).", "the guest's own crystal, relaxed in r²SCAN, in our DFT code (2 atoms): 26 s on 8 vCPUs (AMD EPYC).", "the guest's own crystal, relaxed in r²SCAN+rVV10, in our DFT code (2 atoms): 35 s on 8 vCPUs (AMD EPYC).", "the guest's own crystal, relaxed in PBEsol, in our DFT code (2 atoms): 16 s on 8 vCPUs (AMD EPYC)."]}